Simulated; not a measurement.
{"formula": "Hf2TlC", "space_group": "P6_3/mmc", "property": "Seebeck coefficient against doping and temperature", "of": {"carriers": "electrons"}, "method": {"name": "Boltzmann equation at a constant relaxation time, on HSE06's bands with spin–orbit coupling, as our own script fitted them to its levels and r²SCAN's", "program": "The DFT code and BoltzTraP2 26.3.1", "known_error": "In our tests on five undoped semimetals at 300 K, it had the wrong sign in two, and missed the measured coefficients by 8 to 79 μV/K, while it gave another, Fe₂VAl, a false gap of about 1 eV. In later tests with the DFT code on ScAs and WSi₂, whose bands overlap by over 1 eV, it had the right signs, and missed their small coefficients by up to 7 μV/K. Our only test on a doped crystal whose bands overlap by over 0.1 eV in r²SCAN was Cu₃SbSe₄, which is really a semiconductor, and there it missed measured coefficients by up to 370 μV/K. Our checks add no k-points between the lines that a note describes, so a value can occasionally be off by several times what they show, above all where many bands cross near an edge, as in a supercell."}, "notes": ["Each mass is that of one parabolic band with as many electrons and the same conductivity or Seebeck coefficient. Those are of the electrons alone, and count the undoped crystal's own among them. The Seebeck mass is null where no such band was found.", "The values without an axis are for grains of all orientations side by side.", "While one sign of carrier conducts, the coefficient depends on how the relaxation time changes with energy, and not on its length. The second set of values has scattering in proportion to the density of states, which in doped crystals missed measurements by more, nearly always falling short, and sometimes had the wrong sign. Among undoped semimetals it had the measured sign in CoSi, NbP, NbAs, TaAs and ScAs, but on r²SCAN's bands not in Fe₂VAl.", "Doping only moves the Fermi level in the static crystal's bands, which is crude at 10²¹ per cm³. Phonon drag and polarons are left out, and whether the crystal can be so doped or so heated isn't calculated."], "caution": "Some of these results are doubtful; see the notes after them.", "values": {"net_doping_per_cm3": [1e+18, 1e+19, 1e+20, 1e+21], "seebeck_coefficient_microvolt_per_K": {"300 K": [1, 1, 1, -1], "600 K": [5, 5, 4, 1], "900 K": [8, 8, 8, 5]}, "seebeck_coefficient_with_scattering_by_density_of_states_microvolt_per_K": {"300 K": [-13, -13, -15, -16], "600 K": [-19, -19, -20, -21], "900 K": [-21, -21, -21, -20]}, "seebeck_coefficient_by_axis_microvolt_per_K": {"a": {"300 K": [2, 2, 2, 0], "600 K": [6, 6, 6, 3], "900 K": [11, 11, 10, 7]}, "c": {"300 K": [-13, -13, -13, -8], "600 K": [-17, -17, -17, -15], "900 K": [-22, -22, -22, -21]}}, "conductivity_over_relaxation_time_1e18_per_ohm_m_s": {"300 K": [360, 360, 360, 360], "600 K": [370, 370, 370, 360], "900 K": [370, 370, 370, 370]}, "conductivity_over_relaxation_time_by_axis_1e18_per_ohm_m_s": {"a": {"300 K": [500, 500, 500, 500], "600 K": [510, 510, 510, 500], "900 K": [520, 520, 520, 510]}, "c": {"300 K": [77, 77, 78, 86], "600 K": [78, 78, 79, 86], "900 K": [80, 80, 80, 86]}}, "undoped_seebeck_coefficient_microvolt_per_K": {"300 K": 1, "600 K": 5, "900 K": 8}, "undoped_seebeck_coefficient_with_scattering_by_density_of_states_microvolt_per_K": {"300 K": -13, "600 K": -19, "900 K": -21}, "undoped_seebeck_coefficient_by_axis_microvolt_per_K": {"a": {"300 K": 2, "600 K": 6, "900 K": 11}, "c": {"300 K": -13, "600 K": -17, "900 K": -22}}, "undoped_conductivity_over_relaxation_time_1e18_per_ohm_m_s": {"300 K": 360, "600 K": 370, "900 K": 370}, "undoped_conductivity_over_relaxation_time_by_axis_1e18_per_ohm_m_s": {"a": {"300 K": 500, "600 K": 510, "900 K": 520}, "c": {"300 K": 77, "600 K": 78, "900 K": 80}}, "undoped_carriers_of_each_sign_per_cm3": {"300 K": 8.3e+21, "600 K": 8.3e+21, "900 K": 8.3e+21}, "fermi_level_above_the_conduction_band_bottom_eV": {"300 K": [1.48, 1.48, 1.49, 1.56], "600 K": [1.49, 1.49, 1.5, 1.57], "900 K": [1.5, 1.5, 1.5, 1.57]}, "conductivity_mass_in_electron_masses": {"300 K": [1.5, 1.5, 1.5, 1.5], "600 K": [1.4, 1.4, 1.4, 1.5], "900 K": [1.4, 1.4, 1.4, 1.5]}, "seebeck_mass_in_electron_masses": {"300 K": [null, null, null, null], "600 K": [null, null, null, null], "900 K": [null, null, null, null]}, "highest_power_factor_over_relaxation_time_1e10_W_per_m_K2_s": {"300 K": null}, "doping_at_that_power_factor_per_cm3": {"300 K": null}, "seebeck_coefficient_at_that_power_factor_microvolt_per_K": {"300 K": null}, "overlap_of_these_bands_eV": 2.82}, "structure": {"cell": {"a": 3.334, "c": 14.75}, "sites": [["Hf", "4f", "1/3", "2/3", 0.5818], ["Tl", "2c", "1/3", "2/3", 0.25], ["C", "2a", 0, 0, 0]], "relaxed_in": "r²SCAN", "starting_structure": "a calculated one from the Materials Project"}, "ground_state": {"method": "r²SCAN", "program": "dft", "energy_above_hull_meV_per_atom": 0, "magnetic_order": "none"}, "notes_on_the_results": {"notes": ["The bands are r²SCAN's, corrected by a fit to HSE06's own levels at 52 k-points. Near the edges the fit misses a point that is left out of it by about 12 meV, on average.", "The bands have an overlap of 2.82 eV, against an overlap of 2.37 eV in r²SCAN with spin–orbit coupling. A narrow gap or an overlap can change much with the method, and these results with it. HSE06 was made self-consistent on a thin k-mesh, which can widen a narrow gap by about 0.05 eV.", "The sums count the calculated bands' states within 1.2 eV of the band edges, with BoltzTraP2's limit on the Fermi function's argument (fd._FD_XMAX) set to 60. For the second set, our script finds the mean squared velocity at each energy in bins of 0.005 meV, on up to eight randomly shifted k-meshes.", "BoltzTraP2 interpolated the bands from 2,370 k-points that symmetry leaves distinct, and misses further points in and around the overlap by about 8 meV. The crystal's lattice planes lie up to 14.8 Å apart, so each k-point near a band edge was put on a line of 12 across the zone, at right angles to those planes. As a check, the sums were repeated with lines of half as many, and with a Fourier series that is smoother from one line to the next, and on a coarser mesh of the interpolated bands, each time with other random shifts. That changes the given tables of Seebeck coefficients and conductivities by 1% or less, with a coefficient's size taken as at least 86 μV/K and at most 500. Any that it changes by over 5%, or doesn't give, is null, as is an axis's coefficient wherever its conductivity is. So is any mass or power factor that rests on one, or itself changes by over 10%, or whose best doping isn't settled.", "If the real crystal has a gap, even HSE06 may leave it too narrow or closed, since the structure was relaxed without one, which can move the bonds that set it.", "The undoped crystal's own electrons and holes change the coefficient by 10 μV/K or more up to 10²¹ per cm³ at 300 K, up to 10²¹ at 600 K and up to 10²¹ at 900 K, and the second set's often at heavier doping and lower temperature too. Those values, of which some even have their sign reversed, hang on the overlap, and on giving electrons and holes the same relaxation time.", "The undoped values hang on the overlap, and the coefficient above all on the assumption that electrons and holes have the same relaxation time. At 300, 600 and 900 K the two sets disagree even in its sign, so the bands alone don't settle it.", "The highest power factor is sought among the dopings of 10¹⁷ to 10²¹ per cm³ that give the coefficient the carriers' own sign, and leave the Fermi level within 0.5 eV of the overlap. At 600 and 900 K there is no such doping."]}, "run_times": {"this_property": ["r²SCAN+SOC single point with band energies, 13 runs (8 atoms, 432 k-points): from 9 s (bands at 4 k-points) to 24 s (bands at 106 k-points) on 16 vCPUs (AMD EPYC), summing to 3.8 min.", "Gaussian-process model of a hybrid's correction to the bands, 4 runs: 1 to 2 s each on 4 vCPUs (AMD EPYC), summing to 7 s.", "HSE06+SOC single point with band energies, 4 runs (8 atoms, 50 k-points, light settings): from 65 s (bands at 9 k-points) to 83 s (bands at 12 k-points) on 16 vCPUs (AMD EPYC), summing to 4.9 min.", "r²SCAN+SOC single point with band energies, 16 runs (8 atoms, 432 k-points): from 23 s to 72 s (both of those: bands at 104 k-points) on 16 vCPUs (Intel Xeon), summing to 13 min.", "BoltzTraP2, band interpolation and Boltzmann transport (8 atoms, 11 bands, 2,370 irreducible k-points): 5.3 min on 16 vCPUs (Intel Xeon).", "BoltzTraP2, band interpolation and Boltzmann transport, 3 runs (8 atoms, 11 bands): from 1.8 min (2,370 irreducible k-points) to 4.5 min (1,971 irreducible k-points) on 4 vCPUs (AMD EPYC), summing to 10 min.", "Together these used 8.0 vCPU-hours."]}}